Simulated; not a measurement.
{"material": "Rh(111) on V₂O₅(001) (shcherbinaite structure)", "family": "metal films on oxides and halides", "design": {"metal": "Rh(111)", "substrate": "V2O5(001)"}, "interface": "Rh(111) on V₂O₅(001) (shcherbinaite structure)", "metal_structure": "fcc", "model": "A clean film on a clean face, at 0 K. It is strained to a common cell with at least six of its atoms to a layer, and never to a smaller one or a multiple of that, even where the two lattices match, so it usually meets the face at many different sites. The work of adhesion is the work to part them, or twice the metal's surface energy if that is less. The contact angle follows from it by the Young–Dupré equation.", "method": "r²SCAN+rVV10 with PAW at 450 eV, in the DFT code. The learned potential PET-MAD searched for the face's reconstruction and the film's placing, and DFT relaxed the lowest that it found, with the ceramic's lower half held and the film's outer layers rigid. There is no dipole correction. Each material's crystal and surface energy, and an insulator's band edges, were calculated once beforehand, and aren't among this design's timed runs.", "check_against_measurements": {"summary": "The work of adhesion was compared with published wetting, mostly read at second hand (Harding 1970, Ogino 1973, Li 1992, Gladkikh 2015, and others). Nearly all is of liquid drops, whose works were divided by 0.78, the median ratio of the liquids' measured tensions to the calculated surface energies. On 46 pairs, changes were 0.73 J/m² off, against 0.84 for predicting none, but changes of substrate alone were no better than predicting none, and Fe, Co and Ni on silica came out about 1 J/m² too low. So the least change is supported only for a change of metal. A single contact angle, fitted to all pairs, does better, at 0.60. Pairs that reacted in the laboratory were left out, though some are allowed here, such as Ti on MgO. The angle was not scored, and the height and the barrier are unchecked. Three pairs that were found later, on Y₂O₃ and BaTiO₃, were missed by 0.4 to 0.6 J/m², and leave those figures nearly as they are. Only 16 of the listed crystals were compared, so the rest are unchecked, as are films of Sb, Bi and compounds.", "properties": {"work of adhesion": {"bar": "missed, with an error in a change of 0.73 J/m² where at most 0.45 was allowed, and 73% of signs right where 80% were needed", "least_change_taken_as_resolved": "0.8 J/m²"}}, "failed": {"a work of adhesion's change between two substrates": "an error in a change of 0.68 J/m², against a bar of 0.45 and 0.60 for predicting no change"}}, "warnings": ["A barrier below about 1 eV may be no barrier at all, since r²SCAN's Fermi level stops near its own conduction edge, which lies up to 0.8 eV below HSE06's.", "There is no Hubbard U, and no spin unless the metal is a magnet, so electrons that pass to the oxide's cations are poorly described."], "work_of_adhesion_J_per_m2": 0.93, "work_to_part_J_per_m2": 0.93, "work_to_part_before_sides_relax_J_per_m2": 1.14, "work_to_part_by_PET_MAD_J_per_m2": 0.56, "given_back_as_sides_relax_J_per_m2": {"film": 0.03, "ceramic": 0.18}, "contact_angle_degrees": 131, "metal_surface_energy_J_per_m2": 2.67, "ceramic_surface_energy_mean_of_both_faces_J_per_m2": 0.26, "first_layer_above_highest_ceramic_atom_angstrom": 1.9, "first_layer_to_nearest_ceramic_atom": {"Rh–O": {"least_angstrom": 1.97, "mean_angstrom": 2.85, "film_atoms": 13, "film_atoms_near_the_least": 4, "near_means_within_angstrom": 0.35}, "Rh–V": {"least_angstrom": 3.61, "mean_angstrom": 4.15, "film_atoms": 13, "film_atoms_near_the_least": 4, "near_means_within_angstrom": 0.35}}, "in_the_top_angstrom_of_a_cell_of_the_bare_face": "2 O", "area_angstrom2": 81.7, "film_principal_strains": [0.0519, -0.0381], "angle_as_laid_between_film_shortest_in_plane_bond_and_face_shortest_repeat_degrees": 19.9, "k_mesh": [4, 2, 1], "electron_barrier_with_HSE06_edges_eV": 0.53, "ceramic_HSE06_gap_on_its_mesh_eV": 3.27, "barrier_range_over_the_middle_atoms_eV": 0.27, "barrier_definition": "The bulk's HSE06 conduction edge, lined up on the electrostatic potential at the slab's middle atoms, less the slab's r²SCAN+rVV10 Fermi level. The range is the span of those atoms' line-ups. That span is between single sites of a thin, relaxed slab, and isn't the mean's error. In 173 test designs the innermost atoms alone moved the mean by at most about 0.25 eV.", "bulk_HSE06_and_r2SCAN_edges_seconds_on_16_CPUs": 74, "crystals": ["V₂O₅ is indexed in Pmmn, with a = 3.537 Å, b = 11.553 Å, c = 4.222 Å, as DFT relaxed it. It started from the Crystallography Open Database's entry 2020756, which PET-MAD relaxed first."], "structure_relaxed_by_PET_MAD": {"cell_angstrom": [[-7.074, 0.0, 0.0], [-3.537, -11.553, 0.0], [0.0, 0.0, 27.904]], "elements": ["O", "O", "O", "O", "V", "V", "V", "V", "O", "O", "O", "O", "O", "O", "O", "O", "O", "O", "O", "O", "V", "V", "V", "V", "O", "O", "O", "O", "O", "O", "O", "O", "V", "V", "V", "V", "O", "O", "O", "O", "O", "O", "O", "O", "O", "O", "O", "O", "V", "V", "V", "V", "O", "O", "O", "O", "Rh", "Rh", "Rh", "Rh", "Rh", "Rh", "Rh", "Rh", "Rh", "Rh", "Rh", "Rh", "Rh", "Rh", "Rh", "Rh", "Rh", "Rh", "Rh", "Rh", "Rh", "Rh", "Rh", "Rh", "Rh", "Rh", "Rh", "Rh", "Rh", "Rh", "Rh", "Rh", "Rh", "Rh", "Rh", "Rh", "Rh", "Rh", "Rh", "Rh", "Rh", "Rh", "Rh", "Rh", "Rh", "Rh", "Rh", "Rh", "Rh", "Rh", "Rh", "Rh"], "positions_angstrom": [[-5.305, -4.045, 5.5], [-1.768, -4.045, 5.5], [-5.305, -7.507, 5.501], [-8.842, -7.507, 5.501], [-5.305, -4.052, 7.059], [-1.768, -4.052, 7.059], [-5.305, -7.499, 7.06], [-8.842, -7.499, 7.06], [-5.305, -5.776, 7.499], [-1.768, -5.776, 7.499], [-7.074, -7.916, 7.532], [-3.537, -7.916, 7.532], [-7.074, -3.635, 7.531], [-3.537, -3.635, 7.531], [-5.305, -9.503, 7.565], [-8.842, -9.503, 7.565], [-5.305, -2.049, 7.565], [-1.768, -2.049, 7.565], [-7.074, -11.553, 7.566], [-10.611, -11.553, 7.566], [-7.074, -1.709, 8.079], [-3.537, -1.709, 8.079], [-7.074, -9.843, 8.079], [-3.537, -9.843, 8.079], [-7.074, -1.695, 9.652], [-3.537, -1.695, 9.652], [-7.074, -9.858, 9.652], [-3.537, -9.858, 9.652], [-5.306, -4.081, 9.777], [-1.769, -4.081, 9.777], [-5.306, -7.472, 9.777], [-8.843, -7.472, 9.777], [-5.299, -4.068, 11.341], [-1.759, -4.065, 11.347], [-5.314, -7.476, 11.342], [-8.851, -7.479, 11.347], [-5.301, -5.774, 11.884], [-1.763, -5.773, 11.882], [-7.082, -7.83, 11.884], [-3.551, -7.806, 11.883], [-7.056, -3.742, 11.881], [-3.527, -3.719, 11.887], [-5.313, -9.441, 11.802], [-8.875, -9.421, 11.935], [-5.293, -2.103, 11.786], [-1.731, -2.127, 11.947], [-3.534, 0.001, 11.812], [-0.0, 0.006, 12.109], [-7.01, -1.747, 12.346], [-3.522, -1.705, 12.253], [-7.089, -9.845, 12.246], [-3.592, -9.791, 12.352], [-6.822, -1.883, 13.97], [-3.602, -1.599, 13.879], [-7.023, -9.957, 13.872], [-3.749, -9.656, 13.981], [-11.016, -4.034, 15.934], [-8.592, -3.146, 15.958], [-13.245, -2.21, 15.877], [-10.75, -1.344, 15.862], [-11.28, -6.652, 15.939], [-8.838, -5.773, 15.935], [-13.472, -4.891, 15.934], [-11.521, -9.327, 15.882], [-9.095, -8.396, 15.95], [-13.735, -7.499, 15.927], [-11.828, -12.018, 15.944], [-16.47, -11.088, 15.941], [-14.013, -10.173, 15.852], [-12.56, -3.599, 18.036], [-10.106, -2.733, 18.07], [-7.649, -1.86, 18.092], [-12.264, -0.976, 18.031], [-12.812, -6.294, 18.077], [-10.372, -5.407, 18.077], [-7.919, -4.531, 18.081], [-13.046, -8.989, 18.012], [-10.631, -8.082, 18.074], [-15.253, -7.202, 18.078], [-13.379, -11.618, 18.015], [-10.912, -10.749, 18.089], [-15.51, -9.866, 18.07], [-14.064, -3.289, 20.217], [-11.615, -2.4, 20.217], [-9.167, -1.512, 20.217], [-6.718, -0.623, 20.217], [-14.336, -5.955, 20.217], [-11.887, -5.066, 20.217], [-9.439, -4.178, 20.217], [-14.608, -8.621, 20.217], [-12.16, -7.733, 20.217], [-9.711, -6.844, 20.217], [-14.88, -11.288, 20.217], [-12.432, -10.399, 20.217], [-9.983, -9.51, 20.217], [-10.98, -3.882, 22.404], [-8.532, -2.993, 22.404], [-13.157, -2.104, 22.404], [-10.708, -1.216, 22.404], [-11.252, -6.548, 22.404], [-8.804, -5.659, 22.404], [-13.429, -4.77, 22.404], [-11.525, -9.214, 22.404], [-9.076, -8.325, 22.404], [-13.701, -7.436, 22.404], [-11.797, -11.88, 22.404], [-16.422, -10.991, 22.404], [-13.973, -10.103, 22.404]]}, "structure_relaxed_by_DFT": {"cell_angstrom": [[-7.074, 0.0, 0.0], [-3.537, -11.553, 0.0], [0.0, 0.0, 27.904]], "elements": ["O", "O", "O", "O", "V", "V", "V", "V", "O", "O", "O", "O", "O", "O", "O", "O", "O", "O", "O", "O", "V", "V", "V", "V", "O", "O", "O", "O", "O", "O", "O", "O", "V", "V", "V", "V", "O", "O", "O", "O", "O", "O", "O", "O", "O", "O", "O", "O", "V", "V", "V", "V", "O", "O", "O", "O", "Rh", "Rh", "Rh", "Rh", "Rh", "Rh", "Rh", "Rh", "Rh", "Rh", "Rh", "Rh", "Rh", "Rh", "Rh", "Rh", "Rh", "Rh", "Rh", "Rh", "Rh", "Rh", "Rh", "Rh", "Rh", "Rh", "Rh", "Rh", "Rh", "Rh", "Rh", "Rh", "Rh", "Rh", "Rh", "Rh", "Rh", "Rh", "Rh", "Rh", "Rh", "Rh", "Rh", "Rh", "Rh", "Rh", "Rh", "Rh", "Rh", "Rh", "Rh", "Rh"], "positions_angstrom": [[-5.305, -4.045, 5.5], [-1.768, -4.045, 5.5], [-5.305, -7.507, 5.501], [-8.842, -7.507, 5.501], [-5.305, -4.052, 7.059], [-1.768, -4.052, 7.059], [-5.305, -7.499, 7.06], [-8.842, -7.499, 7.06], [-5.305, -5.776, 7.499], [-1.768, -5.776, 7.499], [-7.074, -7.916, 7.532], [-3.537, -7.916, 7.532], [-7.074, -3.635, 7.531], [-3.537, -3.635, 7.531], [-5.305, -9.503, 7.565], [-8.842, -9.503, 7.565], [-5.305, -2.049, 7.565], [-1.768, -2.049, 7.565], [-7.074, -11.553, 7.566], [-10.611, -11.553, 7.566], [-7.074, -1.709, 8.079], [-3.537, -1.709, 8.079], [-7.074, -9.843, 8.079], [-3.537, -9.843, 8.079], [-7.074, -1.695, 9.652], [-3.537, -1.695, 9.652], [-7.074, -9.858, 9.652], [-3.537, -9.858, 9.652], [-5.306, -4.081, 9.777], [-1.769, -4.081, 9.777], [-5.306, -7.472, 9.777], [-8.843, -7.472, 9.777], [-5.294, -4.071, 11.348], [-1.757, -4.065, 11.353], [-5.311, -7.479, 11.349], [-8.846, -7.483, 11.353], [-5.302, -5.775, 11.876], [-1.764, -5.774, 11.872], [-7.076, -7.837, 11.897], [-3.546, -7.817, 11.896], [-7.056, -3.73, 11.895], [-3.529, -3.712, 11.897], [-5.303, -9.451, 11.799], [-8.866, -9.44, 11.892], [-5.298, -2.092, 11.782], [-1.738, -2.109, 11.901], [-3.531, -0.0, 11.764], [0.004, 0.008, 12.016], [-7.026, -1.742, 12.312], [-3.527, -1.704, 12.222], [-7.077, -9.849, 12.218], [-3.571, -9.8, 12.324], [-6.88, -1.81, 13.954], [-3.589, -1.577, 13.852], [-7.024, -9.981, 13.846], [-3.69, -9.719, 13.971], [-11.011, -4.03, 15.894], [-8.586, -3.143, 15.914], [-13.241, -2.221, 15.82], [-10.742, -1.351, 15.811], [-11.294, -6.64, 15.888], [-8.839, -5.775, 15.881], [-13.466, -4.893, 15.885], [-11.53, -9.323, 15.825], [-9.1, -8.398, 15.906], [-13.748, -7.498, 15.889], [-11.824, -12.018, 15.91], [-16.473, -11.087, 15.909], [-14.028, -10.168, 15.808], [-12.557, -3.606, 17.994], [-10.104, -2.737, 18.03], [-7.648, -1.862, 18.049], [-12.262, -0.972, 17.996], [-12.809, -6.306, 18.039], [-10.363, -5.414, 18.039], [-7.914, -4.53, 18.039], [-13.058, -8.986, 17.979], [-10.638, -8.082, 18.031], [-15.261, -7.203, 18.039], [-13.366, -11.627, 17.982], [-10.912, -10.75, 18.044], [-15.516, -9.877, 18.029], [-14.07, -3.289, 20.159], [-11.621, -2.4, 20.159], [-9.172, -1.511, 20.159], [-6.724, -0.623, 20.159], [-14.342, -5.955, 20.159], [-11.893, -5.066, 20.159], [-9.444, -4.177, 20.159], [-14.614, -8.621, 20.159], [-12.165, -7.732, 20.159], [-9.716, -6.844, 20.159], [-14.886, -11.287, 20.159], [-12.437, -10.398, 20.159], [-9.989, -9.51, 20.159], [-10.986, -3.881, 22.346], [-8.538, -2.992, 22.346], [-13.163, -2.104, 22.346], [-10.714, -1.215, 22.346], [-11.258, -6.547, 22.346], [-8.81, -5.659, 22.346], [-13.435, -4.77, 22.346], [-11.53, -9.213, 22.346], [-9.082, -8.325, 22.346], [-13.707, -7.436, 22.346], [-11.802, -11.88, 22.346], [-16.428, -10.991, 22.346], [-13.979, -10.102, 22.346]]}, "notes_on_the_results": {"warnings": ["The ceramic itself would cleave for less than the work of adhesion, at 0.52 J/m²."]}, "run_times": ["search of a film's placings with PET-MAD (108 atoms): 112 s on 16 vCPUs (AMD EPYC).", "r²SCAN+rVV10 relaxation of a slab, 5 runs (52 to 108 atoms): 26 to 222 s each on 16 vCPUs (AMD EPYC, Intel Xeon).", "r²SCAN+rVV10 levels of a slab (108 atoms): 102 s on 16 vCPUs (Intel Xeon)."]}